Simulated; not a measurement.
{"formula": "Eu2GaI", "space_group": "P2_1/m", "property": "relaxed structure and formation energy", "method": {"name": "r²SCAN+rVV10", "program": "dft"}, "notes": ["A learned potential took the relaxation's first steps, and DFT finished it. No distortion of lower symmetry was looked for, except any that an order of spins or orbitals brings, so the crystal may be unstable against one.", "The values with spin–orbit coupling rest on a further run, with no atom moved and the spins started along c. All the others leave it out.", "The hull is built from a list of measured and predicted phases of these elements, in the same method. Most of those were relaxed by a learned potential and then loosely by DFT, which in a few left the potential's cell as it was.", "The states at the Fermi level are averaged over about 0.1 eV.", "A label such as Eu1 counts that element's sites, in the structure's order.", "Our list of phases has no other structure of this formula, so none was compared.", "r²SCAN can make the volume of a compound of divalent Eu 5% too small."], "caution": "Some of these results are doubtful; see the notes after them.", "structure": {"cell": {"a": 6.374, "b": 4.341, "c": 9.113, "beta": 99.63}, "sites": [["Eu", "2e", 0.1558, 0.25, 0.1365], ["Eu", "2e", 0.3014, 0.25, 0.7126], ["Ga", "2e", 0.6164, 0.25, 0.0414], ["I", "2e", 0.7697, 0.25, 0.5807]], "relaxed_in": "r²SCAN+rVV10", "before_relaxation": {"source": "a guess, made by putting other elements into another crystal's structure, and relaxing or resizing it with learned potentials", "space_group": "P2_1/m", "cell": {"a": 6.348, "b": 4.358, "c": 9.318, "beta": 100.89}, "sites": [["Eu", "2e", 0.157, 0.25, 0.137], ["Eu", "2e", 0.3141, 0.25, 0.7153], ["Ga", "2e", 0.6222, 0.25, 0.039], ["I", "2e", 0.7739, 0.25, 0.5824]]}}, "values": {"formation_energy_eV_per_atom": -1.053, "energy_above_hull_meV_per_atom": 0, "cohesive_energy_eV_per_atom": 3.37, "band_gap_eV": 0.0, "states_at_fermi_level_per_eV_per_atom": 0.48, "unenhanced_sommerfeld_coefficient_mJ_per_K2_per_mol_of_atoms": 1.12, "density_g_per_cm3": 6.69, "volume_Å3_per_atom": 31.07, "magnetic_order": "antiferromagnetic", "kind_of_order_is_decided_in_this_method": true, "net_moment_μB_per_formula_unit": 0.0, "formation_energy_with_spin_orbit_eV_per_atom": -1.047, "band_gap_with_spin_orbit_eV": 0.0, "states_at_fermi_level_with_spin_orbit_per_eV_per_atom": 0.85, "dimensions_of_bonding": 3, "is_polar": false, "nearest_neighbours_Å": {"Ga–Ga": 2.67, "Eu–Ga": 3.1, "Eu–I": 3.34}, "neighbours": {"Eu1": "4 Ga (3 at 3.20 and 1 at 3.40 Å), 2 I at 3.34 Å and 7 Eu (2 at 3.63, 2 at 4.05 and 3 at 4.12 Å)", "Eu2": "3 Ga (2 at 3.10 and 1 at 3.32 Å), 4 I (2 at 3.40 and 2 at 3.41 Å) and 5 Eu (2 at 4.05 and 3 at 4.12 Å)", "Ga": "2 Ga at 2.67 Å (109° apart) and 7 Eu at 3.10 to 3.40 Å", "I": "6 Eu (2 at 3.34, 2 at 3.40 and 2 at 3.41 Å)"}, "lowest_mixture_of_other_formulas": [{"formula": "Eu2Ga2I", "space_group": "P6_3/mmc", "share_of_atoms": 0.446, "formation_energy_eV_per_atom": -1.046, "structure_is_from": "OQMD"}, {"formula": "EuI", "space_group": "P-6m2", "share_of_atoms": 0.321, "formation_energy_eV_per_atom": -1.441, "structure_is_by_analogy": true}, {"formula": "Eu9Ga4", "space_group": "I4/m", "share_of_atoms": 0.232, "formation_energy_eV_per_atom": -0.386, "structure_is_by_analogy": true}], "energy_above_that_mixture_meV_per_atom": -33}, "notes_on_the_results": {"notes": ["Through its 2 I, Eu1 shares an edge with 1 Eu, and corners with 8 Eu (Eu–I–Eu 74 to 179°). Through its 4 I, Eu2 shares edges with 5 Eu, and corners with 10 Eu (Eu–I–Eu 74 to 179°). That count leaves out Ga.", "The formation energy is relative to distorted bcc Eu (antiferromagnetic in r²SCAN+rVV10), α-Ga and solid I₂.", "The relaxed crystal is itself among the listed phases, one built by analogy with a form of Sr₂GaI.", "It has no gap, as the valence and conduction bands overlap, by at least 0.26 eV. r²SCAN puts europium's filled 4f states too high, which often closes a gap. In that functional the crystal's electrons nearly fill whole bands, so the real one may well be a semiconductor.", "Spin–orbit coupling's change in the states at the Fermi level is so large that it may come from a sharp peak in the density of states, and is then unreliable.", "r²SCAN+rVV10 can choose the wrong magnetic order in a metal."], "on_the_method": {"known_error": "On compounds with a large volume per atom in our tests, it missed measured formation enthalpies by 0.06 eV per atom and volumes by 1.7% on average. Its competing phases and elements may have used any of our builds. Put on one zero, their energies agreed within 0.13 meV per atom in nine of ten, but about one magnetic run in fifty ended in another state."}}, "run_times": {"relaxation_and_ground_state": ["The learned potential PET-OMat, first guess at the structure, which DFT may not use (8 atoms): 12 s on 4 vCPUs (AMD EPYC).", "r²SCAN+rVV10 single point (8 atoms, 36 k-points, spin-polarised): 26 s on 4 vCPUs (Intel Xeon).", "r²SCAN+rVV10 single point, 31 runs (spin-polarised): from 14 s (8 atoms, 192 k-points, light settings) to 90 s (16 atoms, 96 k-points, light settings) on 16 vCPUs (Intel Xeon), summing to 18 min.", "r²SCAN+rVV10 relaxation, 2 runs (spin-polarised, 5 steps): 33 s (8 atoms, 144 k-points) and 82 s (16 atoms, 180 k-points) on 16 vCPUs (Intel Xeon).", "r²SCAN+rVV10 single point with band energies (16 atoms, 180 k-points, bands at 161 k-points, spin-polarised): 2.1 min on 16 vCPUs (Intel Xeon).", "r²SCAN+rVV10 single point with density of states (16 atoms, 50 k-points, 400-point k-mesh for the density of states, spin-polarised): 94 s on 16 vCPUs (Intel Xeon).", "r²SCAN+rVV10+SOC single point with density of states (16 atoms, 50 k-points, 400-point k-mesh for the density of states): 3.6 min on 16 vCPUs (Intel Xeon).", "Together these used 7.2 vCPU-hours."]}}